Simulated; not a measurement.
{"step": "Al(CH3CH(CH2)CH3)3I* → Al(CH3CH(CH2)CH3)3* + I*", "abbreviations": {"CH3CH(CH2)CH3": "isobutyl, C4H9"}, "face": "D0₂₃-ZrAl₃(110)", "about": "Part of a network of reactions for the thermal atomic layer deposition of ZrAl3 on itself. The slab was cut from the crystal at rev-vdW-DF2's lattice (a = 4.007, c = 17.296 Å), and is 8.6 Å thick, with its lowest 57% of atoms held and Al outermost. In rev-vdW-DF2 it had the lowest surface energy of 26 endings of 5 low-index faces that aren't polar, each in its smallest cell, at chemical potentials midway between those of the film's equilibria with its two neighbouring solids. In rev-vdW-DF2's tests of this slab with Cl, CO and an adatom, a finer k-mesh than the energies' moved an energy of adsorption by up to 0.03 eV (1.9%), a wider cell (where the site was the same) by 0.01 eV (0.7%), and more held layers by 0.05 eV (3.6%), where the percentages are of those energies' mean size. The film is taken to be this form of the crystal, though it may grow in another, or be amorphous.", "method": "Plane-wave PAW DFT in our DFT code. rev-vdW-DF2 made the structures and vibrations, from starts that learned potentials proposed, and r²SCAN+rVV10, optB88-vdW and RPBE are single points on those structures. optB88-vdW is close kin to rev-vdW-DF2, so their agreement shows little, and RPBE has no dispersion, so it binds large fragments too weakly. A star marks what is adsorbed. Each fragment is alone in its cell on a clean face, where a film that grows is crowded and rough. Energies are electronic, with no zero-point energy unless they say so. The slab is Al110Zr30, with its lowest 80 atoms held, in a cell of 2.45 nm² by 30 Å, with a dipole correction. Its k-mesh is 2×2 shifted for structures and 2×2 shifted for energies, which are extrapolated from a Gaussian smearing of 0.2 eV. Each energy had a search for lower electronic states. rev-vdW-DF2's also tested for a magnet, and the other methods have spin only where it found one. Wavenumbers are with the slab held still, so by the reduced mass the stretch of a bond to one of its atoms is too low, by up to about half where that atom is much the lighter. Reactants and products are each at their lowest found, and apart, from runs that aren't among those timed here. For a metal complex that any cycle doses, a whole silane, H2, O2, O3 and N2O, that is only among the forms in which it lands from the gas. Atoms count as bonded within 1.22 times the sum of their covalent radii plus 0.1 Å, and hollows of different stacking aren't told apart.", "search": "The learned potential PET-MAD began 18 scans and 40 guesses with the bonds half made, and refined the lowest, which it also tried at 24 other places. Another learned potential climbed from 32 copies of the lowest tops. DFT tried 5 of the lowest paths, and a lower one may exist. Moves between sites and conformers are taken to be faster than the step. One calculator jumped between all these structures, which is the likely cause of any warning on its trajectory's energy.", "known_errors": ["Against 15 barriers of small molecules on Ru, Rh, Ir and NiAl, derived from measurements (three are those of functionals that match molecular beams, one of them RPBE), the mean absolute error was 0.41 eV (46% of the mean size) in rev-vdW-DF2, 0.50 (55%) in r²SCAN+rVV10, 0.35 (39%) in optB88-vdW and 0.16 (18%) in RPBE. On average rev-vdW-DF2 put the 7 from the gas 0.56 eV (77%) too low, the 5 splittings on the surface 0.29 eV (31%) too low and the 3 recombinations 0.28 eV (22%) too high. In rev-vdW-DF2, 29 differences between them of over 0.2 eV (0.87 on average) were 58% off, and 86% had the right sign. So rev-vdW-DF2 missed our pass mark (0.2 eV and 25%, with differences under 50% off and 85% right in sign). RPBE met it. Trends between faces are barely tested. No measured case had a halogen, a precursor or a large ligand, or was on Mo or a silicide.", "In all 26 whole reactions that were checked against tabulated enthalpies (of metal halides, carbonyls and RuO₄), all four methods put the way from the gaseous precursor to the film too far uphill, by a mean 1.6 to 1.9 eV a molecule (47% to 57% of the mean size). Their spread doesn't show this error, and how it's shared among the steps is unknown.", "A random 162 steps were searched again on PET-MAD alone, about three times as hard and from another seed. In rev-vdW-DF2 its top was over 0.1 eV lower (about 14% of a typical barrier) in 24, and that much higher in 11. Only 10 of the lower ones were converged saddles that lead to the products, and those were at most 0.5 eV lower.", "As a test of the program alone, VASP made r²SCAN+rVV10 single points on the same structures for 1099 steps of smaller fragments without spin. Its barriers differed from our DFT code's by a mean 0.004 eV (0.6% of their mean size), and by at most 0.03."], "outcome": "The top is a saddle that was converged on DFT's forces, with a negative curvature along its mode. DFT relaxations from its two sides gave the structures before and after it. Those could stop at 0.05 eV/Å, so either may be a shelf and no true minimum.", "top_above_the_reactants_eV": {"r²SCAN+rVV10": 0.63, "optB88-vdW": 0.53, "RPBE": 0.71}, "rates": {"about": "By transition-state theory, at kT/h over the highest in free energy of the top and the two sides, with no tunnelling, diffusion or count of equivalent paths. Where two fragments meet, a constant is per site, and is to be multiplied by both coverages. The adsorbate's atoms vibrate harmonically on a rigid slab, with imaginary modes and those under 50 cm⁻¹ raised to that, which understates the entropy of what is loosely bound.", "°C": [200, 300, 400], "forward": {"rev-vdW-DF2_zero_point_change_to_the_top_eV": 0.01, "rev-vdW-DF2_prefactor_over_the_top_at_300_°C_per_s": "1.1e+12", "log10_rate_constant_per_s": {"rev-vdW-DF2": [5.6, 6.7, 7.5], "r²SCAN+rVV10": [5.2, 6.4, 7.2], "optB88-vdW": [6.3, 7.3, 8.0], "RPBE": [4.4, 5.7, 6.7], "range": [1.9, 1.6, 1.3], "range_without_RPBE": [1.1, 0.9, 0.8]}}}, "in_rev-vdW-DF2": {"apart": {"Al(CH3CH(CH2)CH3)3I*": "I to 2 Al", "I*": "I to 2 Al"}, "along_the_path": {"before": {"eV_against_the_top_on_the_structures_mesh": -0.08, "parting_Al1–I41_Å": 2.95, "bonded": "I to 1 Al"}, "top": {"eV_against_the_top_on_the_structures_mesh": 0.0, "parting_Al1–I41_Å": 3.94, "bonded": "I to 1 Al"}, "after": {"eV_against_the_top_on_the_structures_mesh": -0.12, "parting_Al1–I41_Å": 5.27, "bonded": "I to 2 Al"}}, "at_the_top": {"bonds_to_the_slab_Å": {"I41–Al(s)": [2.66]}, "own_bonds_Å": {"Al1–C2": 1.99, "C2–C5": 1.54, "C5–C7": 1.53, "C5–C11": 1.53, "Al1–C15": 2.02, "C15–C18": 1.54, "C18–C20": 1.53, "C18–C24": 1.53, "Al1–C28": 1.98, "C28–C31": 1.55, "C31–C33": 1.53, "C31–C37": 1.53}, "bader_charge_e": -0.85, "bader_charges_e": {"Al1": 2.21, "C2": -0.69, "C5": 0.1, "C7": 0.02, "C11": 0.02, "C15": -0.7, "C18": 0.08, "C20": 0.02, "C24": 0.02, "C28": -0.69, "C31": 0.08, "C33": 0.02, "C37": 0.02, "I41": -0.7}, "work_function_eV": {"clean": 4.21, "with_it": 4.16}, "largest_move_of_a_slab_atom_Å": 0.2, "wavenumbers_cm-1": "24i 19 27 34 43 45 49 56 63 66 70 89 94 99 103 112 121 139 167 201 211 232 256 265 273 287 302 330 333 356 372 375 378 406 445 483 517 578 596 631 663 751 780 793 805 892 896 896 929 931 935 938 940 945 950 983 998 1009 1018 1056 1121 1137 1158 1160 1161 1168 1175 1180 1192 1287 1295 1298 1299 1314 1315 1340 1341 1352 1358 1359 1368 1382 1384 1389 1414 1421 1426 1430 1432 1434 1439 1441 1443 1450 1452 1458 2770 2808 2828 2854 2865 2868 2882 2885 2902 2916 2918 2920 2922 2923 2937 2960 2966 2973 2977 2980 2985 2997 3002 3002 3004 3006 3014", "structure_Å": "Al1 0.00 0.00 4.04; C2 1.58 0.76 4.98; H3 1.18 1.63 5.54; H4 1.80 0.01 5.76; C5 2.90 1.17 4.30; H6 3.58 1.53 5.10; C7 2.71 2.33 3.32; H8 3.68 2.65 2.89; H9 2.06 2.01 2.48; H10 2.23 3.20 3.79; C11 3.61 0.01 3.61; H12 3.02 -0.37 2.76; H13 4.59 0.33 3.21; H14 3.79 -0.83 4.29; C15 0.16 -1.52 2.73; H16 0.96 -1.19 2.03; H17 -0.82 -1.49 2.20; C18 0.44 -2.96 3.21; H19 0.38 -3.64 2.34; C20 -0.60 -3.44 4.22; H21 -0.61 -2.81 5.13; H22 -1.62 -3.42 3.80; H23 -0.39 -4.47 4.54; C24 1.85 -3.11 3.78; H25 2.62 -2.80 3.05; H26 2.05 -4.16 4.06; H27 1.99 -2.49 4.68; C28 -1.83 0.48 4.64; H29 -2.10 -0.13 5.53; H30 -1.75 1.51 5.02; C31 -2.97 0.40 3.61; H32 -2.57 0.67 2.60; C33 -4.08 1.41 3.91; H34 -3.69 2.44 3.91; H35 -4.89 1.36 3.15; H36 -4.53 1.21 4.89; C37 -3.56 -1.01 3.51; H38 -3.99 -1.31 4.48; H39 -4.37 -1.05 2.76; H40 -2.81 -1.76 3.23; I41 -0.84 3.51 2.46; Al(s) -0.25 3.41 -0.13"}}, "notes": ["Al(CH3CH(CH2)CH3)3* has no energy, as it relaxed to Al(CH3CH(CH2)CH3)* + 2 CH3CH(CH2)CH3*.", "Whatever has over nine atoms other than H is in a wider cell than the rest. Each energy is taken against its own cell's clean slab."], "run_times": ["a search for a fragment's poses with the learned potential PET-MAD (181 atoms): 2,713 s on 16 vCPUs (Intel Xeon).", "a search for a step's saddles with the learned potential PET-MAD (181 atoms): 3,076 s on 16 vCPUs (AMD EPYC).", "rev-vdW-DF2 search for a saddle and its ends in our DFT code, with the learned potential PET-MAD choosing the steps, 2 runs (181 atoms): 1,725 to 5,479 s each on 16 vCPUs (Intel Xeon).", "rev-vdW-DF2 relaxation of a slab in our DFT code (140 atoms): 65 s on 16 vCPUs (AMD EPYC).", "rev-vdW-DF2 single point on a slab in our DFT code, with a search for lower electronic states, 3 runs (140 to 181 atoms): 97 to 773 s each on 16 vCPUs (AMD EPYC, Intel Xeon).", "r²SCAN+rVV10 single point on a slab in our DFT code, with a search for lower electronic states, 2 runs (140 to 181 atoms): 175 to 325 s each on 16 vCPUs (AMD EPYC, Intel Xeon).", "optB88-vdW single point on a slab in our DFT code, with a search for lower electronic states, 2 runs (140 to 181 atoms): 56 to 72 s each on 16 vCPUs (AMD EPYC).", "RPBE single point on a slab in our DFT code, with a search for lower electronic states, 2 runs (140 to 181 atoms): 41 to 173 s each on 16 vCPUs (AMD EPYC, Intel Xeon).", "searches for saddles and their ends with a learned potential, and not DFT (181 atoms): 19 s on one shared H100.", "rev-vdW-DF2 force constants of an adsorbate by finite differences in our DFT code, 7 runs (181 atoms): 1,216 to 2,896 s each on 16 vCPUs (AMD EPYC, Intel Xeon)."]}